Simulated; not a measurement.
{"formula": "YbBe2Si2", "space_group": "P4/nmm", "property": "plasma frequency and Fermi velocity", "method": {"name": "r²SCAN", "program": "The DFT code and BoltzTraP2 26.3.1", "known_error": "In our tests on 28 metals, its plasma frequencies missed the measured ones by 13% in the median and were mostly too high, most of all in the magnets Fe and FeSn, at 1.7 and 2.6 times the measured."}, "notes": ["BoltzTraP2 interpolated the bands from 6000 irreducible k-points. The sums over the Fermi surface are at 300 K, without spin–orbit coupling. The plasma frequency is Drude's, unscreened. All electrons are taken to have one mean free path λ, which isn't calculated. Correlations that make electrons heavier are left out.", "The remaining notes are on the crystal's structure and ground state.", "r²SCAN binds trivalent Yb too weakly, by about 0.6 eV for each Yb atom beyond its usual error, and divalent YbCl₂ by 0.4, in our tests against measurement. It also puts Yb's filled 4f levels too high, which narrows the gap of a compound of divalent Yb or closes it."], "values": {"plasma_frequency_eV": 3.39, "rms_fermi_velocity_1e5_m_per_s": 5.18, "resistivity_times_mean_free_path_1e-16_ohm_m2": 23.7, "lowest_plasma_frequency_eV": 2.23, "highest_plasma_frequency_eV": 3.84, "resistivity_times_mean_free_path_along_best_axis_1e-16_ohm_m2": 18.7, "resistivity_times_mean_free_path_along_worst_axis_1e-16_ohm_m2": 50.7}, "structure": {"origin_choice": 2, "cell": {"a": 3.846, "c": 9.566}, "sites": [["Yb", "2c", 0.25, 0.25, 0.2515], ["Be", "2a", 0.75, 0.25, 0], ["Be", "2c", 0.25, 0.25, 0.633], ["Si", "2b", 0.75, 0.25, 0.5], ["Si", "2c", 0.25, 0.25, 0.8657]], "relaxed_in": "r²SCAN", "starting_structure": "a calculated one from the Alexandria database"}, "ground_state": {"method": "r²SCAN", "program": "dft", "energy_above_hull_meV_per_atom": 17, "magnetic_order": "none"}, "notes_on_the_results": {"notes": ["The plasma frequency is 3.84 eV in the ab plane and 2.23 along c, with a root mean square of 3.39. On their own k-mesh, these sums have 0.23 states per eV and atom at the Fermi level.", "The resistivity times λ is 18.7 × 10⁻¹⁶ Ω m² in the ab plane and 50.7 along c, with a harmonic mean of 23.7.", "The remaining notes are on the crystal's structure and ground state.", "Spin–orbit coupling takes the ground state's density of states at the Fermi level from 0.21 to 0.28 per eV per atom."]}, "run_times": {"this_property": ["r²SCAN single point with band energies (10 atoms, 294 k-points, bands at 72 k-points): 18 s on 4 vCPUs (Intel Xeon).", "r²SCAN single point with band energies, 14 runs (10 atoms, 294 k-points): from 5 s (bands at 147 k-points) to 50 s (bands at 1,500 k-points) on 16 vCPUs, summing to 3.2 min.", "BoltzTraP2, band interpolation and Boltzmann transport, 5 runs (10 atoms, 9 bands): from 13 s (72 irreducible k-points) to 50 s (2,268 irreducible k-points) on 4 vCPUs (Intel Xeon), summing to 2.0 min.", "BoltzTraP2, band interpolation and Boltzmann transport (10 atoms, 9 bands, 6,000 irreducible k-points): 3.4 min on 32 vCPUs (AMD EPYC).", "Together these used 2.8 vCPU-hours."]}}